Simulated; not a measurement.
{"formula": "FeOF", "space_group": "Pmn2_1", "property": "magnetic ground state among collinear orders", "method": {"name": "r²SCAN+U (U = 2.5 eV on Fe)", "program": "dft", "known_error": "On oxides and halides with a U in our tests, it told rightly whether a magnet has a net moment or is an antiferromagnet in 158 of 184, missed measured ordered moments by 0.3 μB on average, and gave an order to 10 of 11 that really have none. Its competing phases and elements may have used one too. Put on one zero, their energies agreed within 0.13 meV per atom in nine of ten, but about one magnetic run in fifty ended in another state."}, "notes": ["The moments are spins alone, and a site's is that within a sphere whose radius is about 0.4 of its atom's shortest bond.", "In our tests on oxides, the gap in r²SCAN with a U missed measured ones by 0.5 eV on average, and was about as often too wide as too narrow."], "caution": "Some of these results are doubtful; see the notes after them.", "values": {"magnetic_order": "antiferromagnetic", "kind_of_order_is_decided_in_this_method": true, "net_moment_μB_per_formula_unit": 0.0, "site_moments_μB": {"Fe": [3.86, -3.86], "O": [0.11, -0.11], "F": [0.05, -0.05]}, "list_of_orders": [{"order": "the ground state's order (spins opposed in none of the Fe–Fe pairs at 3.08 Å, all at 3.43 Å, all at 3.89 Å and none at 4.66 Å)", "energy_meV_per_magnetic_atom": -210}, {"order": "spins opposed in half of the Fe–Fe pairs at 3.08 Å, 3/4 at 3.43 Å, 3/4 at 3.89 Å and none at 4.66 Å", "energy_meV_per_magnetic_atom": -193}, {"order": "spins opposed in none of the Fe–Fe pairs at 3.08 Å, all at 3.43 Å, none at 3.89 Å and all at 4.66 Å", "energy_meV_per_magnetic_atom": -192}, {"order": "spins opposed in half of the Fe–Fe pairs at 3.08 Å, 3/4 at 3.43 Å, 1/4 at 3.89 Å and all at 4.66 Å", "energy_meV_per_magnetic_atom": -183}, {"order": "spins opposed in all of the Fe–Fe pairs at 3.08 Å, half at 3.43 Å, half at 3.89 Å and all at 4.66 Å", "energy_meV_per_magnetic_atom": -175}, {"order": "parallel spins", "energy_meV_per_magnetic_atom": 0}]}, "structure": {"cell": {"a": 3.044, "b": 4.641, "c": 4.695}, "sites": [["Fe", "2a", 0, 0.2078, 0], ["O", "2a", 0, 0.9474, 0.3061], ["F", "2a", 0, 0.5494, 0.7]], "relaxed_in": "r²SCAN+U (U = 2.5 eV on Fe)", "starting_structure": "a calculated one from the Materials Project"}, "ground_state": {"method": "r²SCAN+U", "program": "dft", "energy_above_hull_meV_per_atom": 7}, "notes_on_the_results": {"notes": ["By their coarse meshes of k-points, the list's energies can be several meV off.", "Spins are parallel out to 3.04 Å, and opposed in all of the Fe–Fe pairs at 3.40 Å and in all at 3.90 Å. The spins form alternating (001) layers, 2.3 Å apart.", "This is the lowest state found from 15 collinear starts. The list's distances and energies, per Fe, are from rougher runs with fewer k-points, on the structure relaxed from parallel spins. With the two compared states relaxed and with the full k-points, this state lies 227 meV per Fe below parallel spins. The list leaves out further states, from −174 up.", "By our own fit to the orders' energies, the Fe–Fe pairs at 3.08 Å favour opposed spins, yet this order has them parallel. So a non-collinear order, which this search leaves out, may be lower."]}}